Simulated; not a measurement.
{"formula": "In3AlP4", "space_group": "P-43m", "property": "point defect", "of": {"defect": "interstitial H"}, "method": {"name": "r²SCAN supercell at one k-point, searched from several starting structures in PBEsol, corrected for its size, and set against HSE06's band edges", "program": "VASP 6.6.1, with our DFT code for the band edges and the permittivity, and pydefect 0.10.1 for the correction", "known_error": "Hydrogen's levels were 0.07 eV from measured ones on average in eight semiconductors; formation energies were 0.5 eV off for Schottky and Frenkel pairs, nearly all in halides, and a like calculation of neutral oxygen vacancies was 0.8 eV off."}, "notes": ["Charges from +1 to −1 were calculated, in a supercell of 48 atoms whose images lie 10.0 Å apart. There, at one mean-value k-point, away from Γ, VASP relaxed eleven defect structures with PBEsol, and then, with r²SCAN, the best at each charge that the defect held. A relaxation stops, often at its first step in the second functional, once it is predicted to gain under 4 meV more in the first or 8 meV in the second, and that gain is counted. One that runs out of steps may have up to 50 meV left. The size correction (after Kumagai and Oba) uses a static permittivity of 11.7.", "H₂ is taken as no richer than at 1000 K and 1 bar, and all else is at 0 K.", "Only its likeliest places were calculated, so a lower one may have been missed. Only the nearest neighbours are listed, so longer bonds may be left out.", "The remaining notes are on the crystal's structure and ground state.", "The gap in r²SCAN is typically 20 to 30% too narrow, by our tests."], "caution": "Some of these results are doubtful; see the notes after them.", "values": {"host_band_gap_eV": 2.0, "stable_charges": [1, -1], "transition_levels": [{"charges": "+1/-1", "above_valence_band_eV": 1.29, "below_conduction_band_eV": 0.72}], "formation_energy_with_fermi_level_at_valence_band_top_eV": {"+1": 0.79, "-1": 3.36}, "formation_energy_with_fermi_level_in_mid_gap_eV": 1.79, "growth_for_these_energies": {"favours_the_defect": "most", "chemical_potentials_from_elements_at_0_K_eV": {"H": -0.71}, "in_equilibrium_with": ["H₂ gas at 1000 K and 1 bar"]}}, "structure": {"cell": {"a": 5.793}, "sites": [["In", "3c", 0, 0.5, 0.5], ["Al", "1a", 0, 0, 0], ["P", "4e", 0.2386, 0.2386, 0.2386]], "relaxed_in": "r²SCAN", "starting_structure": "a calculated one from the Alexandria database"}, "ground_state": {"method": "r²SCAN", "program": "our DFT code", "energy_above_hull_meV_per_atom": 9, "magnetic_order": "none"}, "notes_on_the_results": {"notes": ["Aligned by the mean electrostatic potential, HSE06's valence-band top lies 0.25 eV below r²SCAN's, and its conduction-band bottom 0.06 eV above r²SCAN's, whose gap is 1.69 eV with the supercell's settings. Unless it is said below, a deep level stays put while those edges move, so its depth changes by that edge's shift.", "The level (+1/−1) takes more than one electron at once (negative U), and there the charge 0 lies 0.50 eV higher with its electron self-trapped (and its self-interaction taken out).", "At a charge of +1, it has 1 P at 1.41 Å. At a charge of −1, it has 1 Al at 1.71 Å.", "These further numbers aren't settled. The distortion that traps the electron costs 0.39 eV, so that its light would peak at 1.40 eV.", "With the Fermi level at the valence-band top, the formation energy is 2.58 eV at a charge of 0. By these runs that charge is never stable."]}, "run_times": {"this_property": ["Our DFT code, r²SCAN single point (8 atoms, 54 k-points): 5 s on 4 vCPUs (AMD EPYC).", "Our DFT code, HSE06 single point with band energies (8 atoms, 54 k-points, bands at 1 k-point): 16 s on 16 vCPUs (AMD EPYC).", "Our DFT code, r²SCAN single point with band energies (8 atoms, 5×5×5 k-mesh, bands at 4 k-points): 6 s on 4 vCPUs (AMD EPYC).", "Our DFT code, r²SCAN DFPT Γ-point phonons, permittivity and Born charges with their ground state (8 atoms, 5×5×5 k-mesh, further k-points of its own for the field's response): 20 s on 16 vCPUs (AMD EPYC).", "pydefect, finite-size charge corrections, 17 runs: 2 to 3 s each on 4 vCPUs, summing to 38 s.", "Its runs, timed or not, include those on the perfect crystal, and any on an element, but not those behind its hull of competing phases."]}}